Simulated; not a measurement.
{"material": "amorphous SiO₂/largely crystalline HfO₂ with an oxide layer of 75% Pa and 25% In", "family": "dipole layers between amorphous silica and largely crystalline hafnia", "design": {"dopant": "In", "codopant": "Pa", "share": 75}, "added_cations_1e14_per_cm2": {"In": 1.81, "Pa": 5.44}, "method": "Learned potentials made this structure. NEP89 quenched the two films, and PET-MAD relaxed them, and then, with every mass set to 25 u, melted the middle of the stack at 5000 K, held it at 3200 K for 4.5 ps, cooled it to 1400 K in 9 ps and then to 100 K, and relaxed it. r²SCAN at 500 eV (PAW, Γ point, dipole correction) then relaxed it for up to 12 steps, towards 0.12 eV/Å. Atoms tagged 0 stayed where the potentials put them, and those tagged 2 moved as one body. The undoped stacks' and crystalline oxides' values were calculated beforehand in the DFT code, with the same PAW files. A threshold shift is the vacuum step of a blank, which is the same stack with a layer of HfO₂, less this stack's.", "check_against_measurements": "This method missed its check: for six elements, differences between mean shifts were 0.32 V off, where 0.25 was allowed and predicting no change gives 0.44. That supports a large change's direction, and not its size. The other quantities are unchecked. No measured shift was compared for In. No measured shift was compared for Pa.", "limits": "There is no silicon channel, gate metal or fixed charge, and the layer was put at the interface by hand. The potentials have no explicit long-range electrostatics. PET-MAD's energies favour large dipoles more than r²SCAN's do, so it probably exaggerates differences between layers. The slab's free faces can set its gap. The melt's height is fixed by an assumed volume for each oxide, which the added thickness mostly repeats.", "note": "This is one small glass. Its step scatters from glass to glass by 0.6 to 1.2 V, depending on the layer, so only the mean of many is a prediction. A state's shares are as the DFT code divides it among the atoms, and another division would give other shares.", "zero_of_the_shifts": "The blank only adds HfO₂ to HfO₂, which should shift nothing, yet its vacuum step lies 0.26 ± 0.05 V from that of the stack with no layer, for an unknown cause. So the zero of these shifts is unsure by about that much, and those from the blank were mostly more negative than the measured ones. This layer's mean shift is negative from the blank and positive from the stack with no layer, so the calculation doesn't show which way it moves a threshold.", "threshold_shift_of_all_cells_V": {"mean": -0.176, "standard_error": 0.06, "cells": 127, "mean_from_the_stack_with_no_layer": 0.085}, "r2SCAN": {"vacuum_step_hafnia_less_silica_eV": -0.907, "slab_gap_eV": 2.793, "highest_filled_state_shares": {"Si": 0.0, "O": 0.96, "Hf": 0.04, "Pa": 0.0, "In": 0.0}, "lowest_empty_state_shares": {"Si": 0.0, "O": 0.11, "Hf": 0.01, "Pa": 0.89, "In": 0.0}, "threshold_shift_V": -0.709, "largest_force_left_eV_per_angstrom": 0.558, "dopants": {"In": {"effective_coordination_number": 4.64, "oxygen_bond_angstrom": 2.091, "share_of_its_oxygens_on_Si": 0.4, "share_of_its_oxygens_on_Hf": 0.6}, "Pa": {"effective_coordination_number": 5.55, "oxygen_bond_angstrom": 2.179, "share_of_its_oxygens_on_Si": 0.48, "share_of_its_oxygens_on_Hf": 0.48}}, "Si_O_Si_bridges": 38, "oxygens_on_one_Si": 20, "O_O_bonds": 0}, "structure_from_the_learned_potentials": {"cell_angstrom": [10.5, 10.5, 29.0], "elements": "Si O Si O O O O O O Si O O O O Si Si O Si O Si O O O O Si O Si Si O O Si O O Si Si Si O O O Si O Si O O O Si Si Si Si O O O O O O O O O O O Si Si O O Si O O Si O O O O Hf O O O O O O O O O O O Hf Hf Hf O Hf O O O O O Hf Hf O O Hf O Hf O O O Hf O O O O Hf Hf O O Hf O O O O Hf Hf O O Hf Hf O O Hf O O Hf O O O Hf Hf O O O Hf O Hf O Hf O Pa O O O O Pa O O O O Pa O O O O O In In O Pa O O O O Pa Pa", "tags": "11101010110010101110000110000110000010011010110111100110111000100001110011112122211211121222111221212222121122212221211121121112211112211221222211111111111111111111111111", "positions_angstrom": [[4.061, 9.813, 11.465], [10.406, 0.943, 10.111], [0.996, 7.261, 13.347], [9.895, 1.526, 6.042], [5.905, 1.169, 13.842], [2.95, 8.216, 5.32], [5.604, 10.206, 11.129], [3.954, 6.67, 8.745], [10.442, 3.295, 11.974], [7.485, 1.155, 13.497], [7.539, 0.433, 5.274], [5.524, 9.154, 5.245], [3.304, 0.691, 11.884], [8.316, 4.594, 7.686], [7.074, 9.58, 11.281], [4.426, 3.384, 8.568], [5.341, 3.89, 12.79], [7.255, 4.476, 8.895], [2.003, 2.462, 10.197], [0.412, 2.685, 6.585], [1.203, 8.597, 7.231], [1.874, 0.763, 8.21], [1.94, 2.366, 6.169], [7.291, 5.907, 9.677], [6.345, 6.875, 10.531], [10.326, 4.081, 6.02], [7.068, 9.426, 5.715], [8.041, 10.284, 8.315], [0.317, 2.795, 8.214], [5.821, 8.032, 9.51], [0.695, 10.127, 14.36], [9.375, 7.399, 7.266], [2.1, 6.208, 6.814], [9.219, 7.242, 5.648], [4.06, 9.236, 5.975], [2.875, 1.327, 7.02], [8.263, 1.249, 14.881], [3.12, 4.274, 8.24], [8.546, 5.795, 5.323], [6.545, 7.009, 16.765], [7.166, 7.954, 11.502], [1.636, 7.568, 6.042], [9.752, 5.824, 11.007], [5.764, 4.244, 8.215], [7.713, 3.411, 10.002], [4.52, 4.409, 11.478], [8.265, 1.59, 6.151], [4.326, 8.221, 8.97], [0.475, 6.709, 10.421], [4.622, 3.354, 10.212], [7.811, 10.216, 9.917], [0.289, 7.352, 5.115], [3.415, 0.221, 5.976], [1.289, 7.151, 11.758], [3.501, 9.035, 10.126], [9.588, 9.929, 7.979], [4.097, 9.059, 12.891], [7.932, 2.453, 12.59], [7.836, 10.368, 12.494], [7.849, 1.303, 7.729], [10.303, 8.498, 8.029], [2.657, 5.803, 8.289], [1.477, 5.945, 9.39], [7.112, 9.356, 7.347], [8.732, 4.411, 6.142], [4.313, 8.902, 7.526], [8.168, 8.371, 5.114], [1.001, 1.704, 9.209], [0.399, 8.733, 13.605], [10.453, 8.009, 9.567], [4.19, 2.051, 7.665], [7.878, 3.098, 5.649], [6.121, 7.307, 19.757], [5.787, 3.452, 18.748], [7.845, 5.858, 20.088], [9.202, 3.733, 17.386], [0.852, 4.302, 23.885], [3.768, 4.523, 15.634], [4.353, 4.302, 23.885], [0.852, 9.551, 23.886], [9.604, 1.892, 21.876], [0.744, 0.641, 20.239], [5.188, 5.92, 11.203], [7.853, 9.55, 23.885], [9.533, 2.118, 16.134], [2.759, 2.835, 16.283], [7.464, 4.444, 18.415], [4.354, 9.55, 23.885], [2.873, 7.388, 19.722], [6.104, 9.868, 22.066], [6.101, 1.894, 21.876], [9.604, 9.867, 22.065], [8.006, 6.494, 16.26], [3.003, 2.262, 14.223], [1.078, 4.715, 18.613], [2.602, 8.4, 23.456], [4.35, 7.11, 23.823], [9.273, 1.01, 17.926], [9.604, 3.151, 23.458], [6.745, 3.98, 16.328], [4.354, 5.735, 22.355], [7.855, 4.301, 23.886], [7.856, 7.109, 23.826], [4.354, 1.86, 23.832], [9.621, 7.278, 19.677], [2.603, 4.619, 22.067], [4.507, 8.634, 19.488], [6.45, 8.433, 17.564], [9.604, 4.615, 22.063], [6.104, 3.15, 23.459], [9.604, 8.399, 23.457], [9.465, 8.622, 18.027], [0.853, 7.109, 23.83], [4.355, 0.488, 22.36], [2.597, 7.146, 21.872], [4.416, 6.148, 20.315], [0.854, 1.86, 23.831], [2.498, 0.253, 18.272], [9.853, 5.596, 16.044], [4.418, 10.014, 17.71], [2.605, 1.898, 21.877], [7.893, 0.638, 20.254], [9.569, 1.883, 19.768], [2.603, 3.152, 23.46], [2.658, 3.184, 18.301], [9.916, 5.932, 18.185], [2.394, 1.725, 19.692], [6.104, 4.618, 22.067], [6.104, 7.143, 21.874], [6.172, 1.871, 19.763], [4.757, 9.393, 15.853], [0.968, 2.086, 16.175], [0.652, 3.134, 19.765], [7.854, 0.485, 22.358], [0.853, 5.737, 22.356], [10.395, 6.163, 13.932], [1.247, 4.798, 16.482], [7.853, 1.859, 23.828], [0.855, 0.488, 22.359], [10.263, 10.27, 15.704], [7.856, 5.734, 22.356], [9.606, 7.143, 21.874], [6.103, 8.4, 23.456], [2.604, 9.871, 22.068], [2.852, 6.554, 16.137], [0.908, 5.935, 20.254], [2.95, 8.361, 17.471], [2.39, 6.941, 14.156], [0.689, 0.865, 13.331], [4.075, 0.191, 14.411], [8.003, 3.123, 19.837], [6.174, 6.078, 18.095], [1.022, 8.327, 19.416], [2.139, 9.894, 15.137], [1.964, 2.405, 12.306], [7.844, 8.378, 19.96], [9.444, 3.926, 14.825], [6.118, 0.506, 18.252], [4.045, 1.29, 16.457], [7.409, 5.512, 13.506], [7.853, 9.873, 18.423], [8.856, 1.967, 10.796], [0.756, 7.373, 16.312], [9.068, 4.66, 12.716], [2.984, 4.33, 11.984], [5.391, 6.652, 15.665], [2.698, 5.976, 18.273], [4.294, 1.088, 20.191], [0.863, 9.339, 17.418], [5.831, 4.529, 14.711]]}, "structure_after_r2SCAN": {"cell_angstrom": [10.5, 10.5, 29.0], "elements": "Si O Si O O O O O O Si O O O O Si Si O Si O Si O O O O Si O Si Si O O Si O O Si Si Si O O O Si O Si O O O Si Si Si Si O O O O O O O O O O O Si Si O O Si O O Si O O O O Hf O O O O O O O O O O O Hf Hf Hf O Hf O O O O O Hf Hf O O Hf O Hf O O O Hf O O O O Hf Hf O O Hf O O O O Hf Hf O O Hf Hf O O Hf O O Hf O O O Hf Hf O O O Hf O Hf O Hf O Pa O O O O Pa O O O O Pa O O O O O In In O Pa O O O O Pa Pa", "tags": "11101010110010101110000110000110000010011010110111100110111000100001110011112122211211121222111221212222121122212221211121121112211112211221222211111111111111111111111111", "positions_angstrom": [[4.092, 9.813, 11.386], [10.502, 0.968, 10.159], [1.274, 7.277, 13.177], [9.895, 1.526, 6.042], [6.108, 1.575, 13.967], [2.95, 8.216, 5.32], [5.606, 10.284, 10.996], [3.954, 6.67, 8.745], [10.545, 3.306, 11.868], [7.624, 1.235, 13.495], [7.539, 0.433, 5.274], [5.524, 9.154, 5.245], [3.303, 0.661, 11.824], [8.316, 4.594, 7.686], [7.054, 9.629, 11.261], [4.426, 3.384, 8.568], [5.356, 3.955, 12.782], [7.249, 4.491, 8.884], [2.111, 2.476, 10.123], [0.412, 2.685, 6.585], [1.203, 8.597, 7.231], [1.874, 0.763, 8.21], [1.94, 2.366, 6.169], [7.301, 5.921, 9.672], [6.361, 6.906, 10.509], [10.326, 4.081, 6.02], [7.068, 9.426, 5.715], [8.041, 10.284, 8.315], [0.317, 2.795, 8.214], [5.844, 8.041, 9.465], [0.921, 10.125, 14.223], [9.375, 7.399, 7.266], [2.1, 6.208, 6.814], [9.219, 7.242, 5.648], [4.06, 9.236, 5.975], [2.875, 1.327, 7.02], [8.508, 1.194, 14.809], [3.12, 4.274, 8.24], [8.546, 5.795, 5.323], [6.811, 6.946, 16.532], [7.146, 8.005, 11.484], [1.636, 7.568, 6.042], [9.798, 5.876, 11.026], [5.764, 4.244, 8.215], [7.685, 3.41, 9.984], [4.533, 4.476, 11.468], [8.265, 1.59, 6.151], [4.338, 8.21, 8.951], [0.514, 6.71, 10.367], [4.641, 3.392, 10.224], [7.863, 10.257, 9.935], [0.289, 7.352, 5.115], [3.415, 0.221, 5.976], [1.5, 7.096, 11.596], [3.501, 9.02, 10.09], [9.588, 9.929, 7.979], [4.252, 9.079, 12.808], [8.127, 2.474, 12.554], [7.706, 10.386, 12.549], [7.849, 1.303, 7.729], [10.303, 8.498, 8.029], [2.657, 5.803, 8.289], [1.421, 5.892, 9.314], [7.112, 9.356, 7.347], [8.732, 4.411, 6.142], [4.313, 8.902, 7.526], [8.168, 8.371, 5.114], [1.044, 1.725, 9.196], [0.746, 8.786, 13.339], [10.476, 8.03, 9.568], [4.19, 2.051, 7.665], [7.878, 3.098, 5.649], [6.337, 7.2, 19.532], [6.052, 3.351, 18.517], [8.104, 5.728, 19.915], [9.658, 3.26, 17.812], [1.073, 4.164, 23.637], [4.053, 4.401, 15.563], [4.574, 4.164, 23.637], [1.074, 9.413, 23.638], [9.826, 1.755, 21.628], [0.944, 0.522, 19.95], [5.187, 5.974, 11.173], [8.074, 9.412, 23.637], [9.734, 2.098, 16.084], [2.905, 2.787, 16.105], [7.774, 4.299, 18.352], [4.575, 9.413, 23.637], [3.086, 7.249, 19.483], [6.325, 9.73, 21.818], [6.323, 1.757, 21.628], [9.825, 9.73, 21.817], [8.282, 6.682, 15.904], [3.165, 2.217, 14.063], [1.199, 4.526, 18.413], [2.824, 8.262, 23.208], [4.571, 6.972, 23.575], [9.635, 0.722, 17.73], [9.825, 3.013, 23.21], [7.327, 3.853, 16.195], [4.575, 5.598, 22.107], [8.076, 4.163, 23.638], [8.077, 6.971, 23.578], [4.576, 1.723, 23.584], [9.827, 7.143, 19.457], [2.824, 4.482, 21.819], [4.725, 8.516, 19.293], [6.592, 8.347, 17.368], [9.825, 4.477, 21.815], [6.325, 3.012, 23.211], [9.825, 8.262, 23.209], [9.686, 8.454, 17.818], [1.074, 6.971, 23.582], [4.576, 0.351, 22.112], [2.819, 7.008, 21.624], [4.643, 6.023, 20.04], [1.075, 1.722, 23.583], [2.74, 0.14, 18.043], [10.145, 5.882, 15.82], [4.651, 9.884, 17.553], [2.826, 1.76, 21.629], [8.13, 0.53, 19.981], [9.793, 1.884, 19.492], [2.824, 3.014, 23.212], [2.81, 3.074, 18.098], [9.997, 5.76, 17.914], [2.598, 1.609, 19.499], [6.326, 4.48, 21.819], [6.325, 7.006, 21.626], [6.389, 1.748, 19.543], [5.02, 9.422, 15.642], [1.133, 1.957, 16.021], [0.978, 3.04, 19.746], [8.076, 0.348, 22.11], [1.074, 5.6, 22.108], [10.574, 6.281, 13.754], [1.469, 4.76, 16.253], [8.075, 1.721, 23.58], [1.076, 0.35, 22.111], [10.454, 10.066, 15.527], [8.077, 5.597, 22.108], [9.828, 7.005, 21.626], [6.324, 8.263, 23.208], [2.826, 9.734, 21.82], [3.13, 6.451, 15.997], [1.061, 5.813, 19.985], [3.205, 8.232, 17.273], [2.616, 6.855, 14.004], [0.789, 0.922, 13.273], [4.291, 0.232, 14.3], [8.137, 2.998, 19.836], [6.625, 5.984, 17.875], [1.235, 8.217, 19.187], [2.369, 9.982, 14.993], [2.048, 2.4, 12.204], [8.056, 8.249, 19.742], [9.73, 4.015, 14.875], [6.356, 0.409, 17.993], [4.234, 1.275, 16.266], [7.526, 5.267, 13.515], [8.085, 9.75, 18.218], [8.898, 2.007, 10.67], [1.042, 7.387, 16.134], [9.27, 4.659, 12.729], [2.993, 4.365, 11.959], [5.592, 6.466, 15.556], [2.851, 5.83, 18.068], [4.516, 0.944, 19.934], [1.032, 9.354, 17.308], [6.071, 4.167, 14.685]]}, "run_times": ["melt and quench of 2 cells with the learned potential PET-MAD, 64 runs (170 atoms): 4,447 to 6,312 s each on 4 vCPUs (AMD EPYC).", "r²SCAN relaxation, 128 runs (170 atoms): 335 to 3,341 s each on 16 vCPUs (AMD EPYC, Intel Xeon).", "HSE06 single point, 4 runs (170 atoms): 583 to 734 s each on 16 vCPUs (AMD EPYC)."]}